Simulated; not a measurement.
{"formula": "Cs8I3Br5", "space_group": "R-3m", "property": "spin–orbit splittings at the band edges", "method": {"name": "r²SCAN with spin–orbit coupling", "program": "dft", "known_error": "In our tests on 11 semiconductors with no atom heavier than tellurium, r²SCAN's split-off energies were typically 5% under the measured ones (in Carrier and Wei, arXiv:cond-mat/0403409), while its gaps are usually too narrow, and its spin splittings have had only one test against measurement (Sakano et al., arXiv:1205.3005)."}, "notes": ["The bands, and so the gap, were made self-consistent with spin–orbit coupling, with no atom moved.", "The crystal has an inversion, which with time reversal keeps every level twofold, so no band's spins are split.", "The remaining notes are on the crystal's structure and ground state.", "The gap of a halide in r²SCAN+rVV10 is typically 25 to 35% too narrow, by our tests.", "With spin–orbit coupling a gap in r²SCAN+rVV10 is usually too narrow, so it needn't be nearer the real one than the gap without."], "structure": {"cell": {"a": 10.455, "c": 25.61}, "sites": [["Cs", "6c", 0, 0, 0.2562], ["Cs", "18h", 0.1627, 0.8373, 0.5873], ["I", "9d", 0.5, 0, 0.5], ["Br", "3a", 0, 0, 0], ["Br", "3b", 0, 0, 0.5], ["Br", "9e", 0.5, 0, 0]], "relaxed_in": "r²SCAN+rVV10", "starting_structure": "a calculated one from the Alexandria database"}, "values": {"r²SCAN_gap_without_the_coupling_eV": 4.6, "r²SCAN_gap_with_the_coupling_eV": 4.33, "valence_top_at": "Γ", "conduction_bottom_at": "Γ", "valence_spin_splitting_meV": 0, "valence_spin_splitting_coefficient_α_eV_Å": 0, "conduction_spin_splitting_meV": 0, "conduction_spin_splitting_coefficient_α_eV_Å": 0}, "ground_state": {"method": "r²SCAN+rVV10", "program": "dft", "energy_above_hull_meV_per_atom": 47, "magnetic_order": "none"}, "notes_on_the_results": {"notes": ["Without the coupling, neither edge is a threefold level that lies clear of the other bands, so no split-off energy is given."]}, "run_times": {"this_property": ["r²SCAN single point, 2 runs (16 atoms): 14 s (16 k-points) and 32 s (4×4×4 k-mesh) on 4 vCPUs (Intel Xeon).", "r²SCAN single point with band energies, 2 runs (16 atoms, 16 k-points): 17 s (bands at 3 k-points) and 30 s (bands at 13 k-points) on 4 vCPUs (Intel Xeon).", "r²SCAN+SOC single point with band energies (16 atoms, 16 k-points, with a search for the band edges over many further k-points): 19 s on 16 vCPUs (Intel Xeon).", "Together these used 11 vCPU-minutes."]}}